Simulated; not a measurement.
{"formula": "ZrNb3Mn8", "space_group": "Cm", "property": "magnetic ground state among collinear orders", "method": {"name": "r²SCAN", "program": "dft", "known_error": "On metals of V to Ni other than oxides and halides in our tests, it told rightly whether a magnet has a net moment or is an antiferromagnet in 82 of 96, made strong magnets' net moments 14% too large on average, and gave moments to 13 of 22 that have no magnetic order. Its competing phases and elements may have used any of our builds. Put on one zero, their energies agreed within 0.13 meV per atom in nine of ten, but about one magnetic run in fifty ended in another state."}, "notes": ["The moments are spins alone, and a site's is that within a sphere whose radius is about 0.4 of its atom's shortest bond.", "A label such as Nb1 counts that element's sites, in the structure's order.", "Plain r²SCAN's moments in the antiferromagnetic metals that we tested were about right where the measured ones are large, but 1 to 2 μB too high where those are about 2 μB or less. Plain r²SCAN also gives moments, small or large, to many metals that have no magnetic order.", "r²SCAN's large moments on Mn made several metals' volumes over 5% too large in our tests."], "caution": "Some of these results are doubtful; see the notes after them.", "structure": {"cell": {"a": 8.76, "b": 5.132, "c": 8.561, "beta": 109.02}, "sites": [["Zr", "2a", 0, 0, 0], ["Nb", "2a", 0.1295, 0, 0.38], ["Nb", "2a", 0.5047, 0, 0.4866], ["Nb", "2a", 0.6368, 0, 0.8519], ["Mn", "2a", 0.0714, 0, 0.684], ["Mn", "2a", 0.3196, 0, 0.9311], ["Mn", "2a", 0.5652, 0, 0.1805], ["Mn", "2a", 0.8181, 0, 0.4321], ["Mn", "4b", 0.3097, 0.2494, 0.1845], ["Mn", "4b", 0.324, 0.2486, 0.678]], "relaxed_in": "r²SCAN", "starting_structure": "a calculated one from the Alexandria database"}, "values": {"magnetic_order": "antiferromagnetic", "kind_of_order_is_decided_in_this_method": true, "net_moment_μB_per_formula_unit": 0.0, "site_moments_μB": {"Zr": [0.19, -0.19], "Nb1": [0.08, -0.08], "Nb2": [0.11, -0.11], "Nb3": [0.46, -0.46], "Mn2": [3.02, -3.02], "Mn4": [3.04, -3.04], "Mn5": [3.07, -3.07], "Mn3": [3.16, -3.16], "Mn6": [2.98, -2.98], "Mn1": [3.1, -3.1]}, "list_of_orders": [{"order": "the ground state's order (spins opposed in 2/3 of the Mn–Mn pairs at 2.48 Å, 5/6 at 2.52 Å and none at 2.56 Å)", "energy_meV_per_magnetic_atom": -181}, {"order": "spins opposed in 2/3 of the Mn–Mn pairs at 2.48 Å, 2/3 at 2.52 Å and 2/3 at 2.56 Å (0.1 μB on Nb)", "energy_meV_per_magnetic_atom": -119}, {"order": "spins opposed in all of the Mn–Mn pairs at 2.48 Å, half at 2.52 Å, none at 2.56 Å and all of the Mn–Nb pairs at 2.84 Å (0.6 μB on Nb)", "energy_meV_per_magnetic_atom": -118}, {"order": "spins opposed in none of the Mn–Mn pairs at 2.48 Å, none at 2.52 Å, none at 2.56 Å and all of the Mn–Nb pairs at 2.84 Å (1.2 μB on Nb)", "energy_meV_per_magnetic_atom": 0}]}, "ground_state": {"method": "r²SCAN", "program": "dft", "energy_above_hull_meV_per_atom": 28}, "notes_on_the_results": {"notes": ["By their coarse meshes of k-points, the list's energies can be several meV off.", "The crystal's relaxation began in space group R3m with 12 atoms in the primitive cell, and didn't keep that symmetry.", "Spins are opposed in all of the Mn4–Mn6 pairs at 2.46 Å and in all of the Mn4–Mn5 pairs at 2.46 Å.", "This is the lowest state found from 100 collinear starts. The list's distances and energies, per Mn, are from rougher runs with fewer k-points, on one structure close to the final one. With the two compared states relaxed and with the full k-points, this state lies 124 meV per Mn below the state that parallel spins led to. Some spins of a parallel start turned over by themselves, so there is no relaxed parallel state to compare with. The list leaves out further states, from −118 up."]}}